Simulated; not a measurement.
{"subject": "Segregation of Ag to the coincidence interface of Cu(111) with O-terminated α-quartz SiO2(0001)", "series": ["Guests at the coincidence interface of Cu(111) with O-terminated α-quartz SiO2(0001), in which the guest changes", "Ag at the interfaces of Cu (fcc), in which the other material or the faces that meet changes"], "method": "Plane-wave PAW r²SCAN, at a cutoff of 540 eV, with no spin–orbit coupling, zero-point energy or entropy. The periodic cell has 138 sites and one guest for every 0.66 nm² of the interface, 8.8 Å from its images. Its size is fixed, and its second interface, whose atoms are held, is 14.3 Å away across the Cu. The learned potential PET-MAD proposed forms at the interface from 24 starts. r²SCAN relaxed 8 of those forms, mostly the likeliest to be lowest. The perfect crystal, in a cell of 108 sites, was searched likewise. The starts had the guest both on sites and in holes, and an atom that it replaces goes to the perfect crystal. A guest beside a vacancy wasn't tried, and a large one may lie lower there. Nor was it tried on the sites of the SiO2 or inside that, where it may lie lower. Relaxations ran to 0.015 eV/Å, looser than the program's default, on 6 k-points with a Gaussian smearing of 0.25 eV. Each energy is a single point on 36 k-points, at a smearing of 0.15 eV, with a search for lower electronic states, extrapolated to no smearing. In those the program solves a few k-points and interpolates to the rest, which isn't its default, and the search's trials take a coarser mesh. The other cells' meshes are about as dense. The other methods are such single points on r²SCAN's lowest structures, scaled to their own volume of Cu: PBEsol (510 eV, lengths × 0.9964) and RPBE (510 eV, lengths × 1.0269). Neighbours are an element's atoms up to 1.25 times as far as its nearest. A segregation energy is a form's energy less that of the guest's lowest form in the perfect crystal, so a negative one means that the interface binds it. Whether the guest would dissolve or precipitate isn't tested.", "known_errors": "In our tests on 6 cases at interfaces, twice the area moved the lowest segregation energy by 0.04 eV on average (8% of the mean size, and at most 0.11 eV), and the change in the work of separation by 0.07 eV on average (8% of the mean size, and at most 0.18 eV). Harder searches on other potentials found a form over 0.05 eV lower, in the bulk or at the interface, in none of 20 random cases, and on the faces in 4 of 20. None of those tests had a compound wire or SiO2. ", "lab_check": "Too few measurements could be compared to pass or fail our segregation energies at interfaces. Against the only one, a loosely measured enthalpy at Al's interface with Al₂O₃, r²SCAN bound the guest too weakly, by 57% of the measured size.", "clean_interface": {"method": "r²SCAN", "surface_cells_of_wire_and_partner": [4, 1], "angle_between_their_shortest_lattice_vectors_deg": 0.0, "wire_strain_percent": 0, "partner_principal_strains_percent": [2.8, 2.8], "wire_thickness_A": 14.3, "partner_thickness_A": 10.9, "wire_atoms_in_a_full_layer": 12, "wire_atoms_added_at_the_interface": 3, "wires_outer_layers": [{"atoms": 3, "spacing_from_the_partners_first_layer_A": 0.12}, {"atoms": 12, "spacing_from_the_partners_first_layer_A": 2.1}], "pairs_across_the_interface": {"Cu-O": {"shortest_A": 1.81, "within_2.38_A": {"pairs_per_nm2": 18.1, "mean_A": 1.93}}, "Cu-Si": {"shortest_A": 2.73, "within_2.92_A": {"pairs_per_nm2": 9.0, "mean_A": 2.76}}}, "work_of_separation_J_m2": 4.25, "parted_face": "The faces keep the interface's own arrangement or number of atoms, so they aren't both perfect.", "work_of_adhesion_against_a_perfect_face_J_m2": 3.77, "work_of_parting_one_layer_within_the_wire_J_m2": 3.17, "bonds_that_the_partners_bare_face_formed_A": {"O-O": [1.61, 1.61, 1.61]}, "found_by": "learned potentials' searches over translations and the number of the wire's atoms, with the lowest forms relaxed in r²SCAN. The orientation and termination were chosen, and the interface was kept sharp."}, "in_the_perfect_crystal": [{"form": "in place of Cu", "r²SCAN": {"site_without_the_guest": {"neighbours": "12 Cu at a mean 2.53 Å", "Voronoi_volume_A3": 11.4}, "guest_to_neighbours_A": {"Cu": [2.59, 2.59, 2.59, 2.59, 2.59, 2.59, 2.59, 2.59, 2.59, 2.59, 2.59, 2.59]}, "guest_Voronoi_volume_A3": 12.3, "largest_move_of_the_host_A": 0.06, "guest_Bader_charge_e": -0.18}}], "at_the_interface": [{"form": "in place of Cu, 1.1 Å from the plane", "such_places_per_nm2": 4.52, "r²SCAN": {"site_without_the_guest": {"neighbours": "1 O at a mean 2.05 Å and 10 Cu at a mean 2.59 Å", "Voronoi_volume_A3": 11.9}, "guest_to_neighbours_A": {"O": [2.34], "Cu": [2.57, 2.6, 2.6, 2.61, 2.61, 2.62, 2.69, 2.72, 2.77, 2.89]}, "guest_Voronoi_volume_A3": 13.7, "largest_move_of_the_host_A": 0.41, "guest_Bader_charge_e": 0.1, "segregation_energy_eV": -0.31}}, {"form": "in place of Cu, 1.4 Å from the plane", "such_places_per_nm2": 4.52, "r²SCAN": {"site_without_the_guest": {"neighbours": "10 Cu at a mean 2.50 Å and 4 O at a mean 3.39 Å", "Voronoi_volume_A3": 12.9}, "guest_to_neighbours_A": {"Cu": [2.54, 2.55, 2.58, 2.58, 2.59, 2.6, 2.61, 2.62, 2.63, 2.66], "O": [3.04, 3.16, 3.47, 3.5]}, "guest_Voronoi_volume_A3": 14.5, "largest_move_of_the_host_A": 0.22, "guest_Bader_charge_e": -0.09, "segregation_energy_eV": -0.27}}, {"form": "in place of Cu, 1.4 Å from the plane", "such_places_per_nm2": 4.52, "r²SCAN": {"site_without_the_guest": {"neighbours": "10 Cu at a mean 2.50 Å and 4 O at a mean 3.39 Å", "Voronoi_volume_A3": 12.8}, "guest_to_neighbours_A": {"Cu": [2.53, 2.54, 2.58, 2.58, 2.59, 2.6, 2.61, 2.62, 2.64, 2.66], "O": [3.09, 3.1, 3.47, 3.51]}, "guest_Voronoi_volume_A3": 14.4, "largest_move_of_the_host_A": 0.22, "guest_Bader_charge_e": -0.09, "segregation_energy_eV": -0.27}}, {"form": "in place of Cu, 1.1 Å from the plane", "such_places_per_nm2": 4.52, "r²SCAN": {"site_without_the_guest": {"neighbours": "1 O at a mean 2.03 Å and 10 Cu at a mean 2.58 Å", "Voronoi_volume_A3": 11.7}, "guest_to_neighbours_A": {"O": [2.35], "Cu": [2.58, 2.59, 2.6, 2.61, 2.61, 2.63, 2.71, 2.74, 2.76, 2.88]}, "guest_Voronoi_volume_A3": 13.8, "largest_move_of_the_host_A": 0.58, "guest_Bader_charge_e": 0.1, "segregation_energy_eV": -0.25}}, {"form": "in place of Cu, 3.3 Å from the plane", "such_places_per_nm2": 4.52, "r²SCAN": {"site_without_the_guest": {"neighbours": "12 Cu at a mean 2.53 Å", "Voronoi_volume_A3": 11.5}, "guest_to_neighbours_A": {"Cu": [2.53, 2.55, 2.56, 2.58, 2.59, 2.62, 2.62, 2.62, 2.62, 2.64, 2.64, 2.64]}, "guest_Voronoi_volume_A3": 12.4, "largest_move_of_the_host_A": 0.12, "guest_Bader_charge_e": -0.14, "segregation_energy_eV": -0.02}}, {"form": "in place of Cu, 3.3 Å from the plane", "such_places_per_nm2": 4.52, "r²SCAN": {"site_without_the_guest": {"neighbours": "12 Cu at a mean 2.53 Å", "Voronoi_volume_A3": 11.5}, "guest_to_neighbours_A": {"Cu": [2.53, 2.55, 2.56, 2.58, 2.59, 2.62, 2.62, 2.62, 2.63, 2.63, 2.63, 2.64]}, "guest_Voronoi_volume_A3": 12.4, "largest_move_of_the_host_A": 0.11, "guest_Bader_charge_e": -0.15, "segregation_energy_eV": -0.02}}, {"form": "in place of Cu, 3.3 Å from the plane (the tightest site)", "such_places_per_nm2": 4.52, "r²SCAN": {"site_without_the_guest": {"neighbours": "12 Cu at a mean 2.52 Å", "Voronoi_volume_A3": 11.2}, "guest_to_neighbours_A": {"Cu": [2.52, 2.52, 2.55, 2.55, 2.58, 2.58, 2.58, 2.58, 2.58, 2.62, 2.62, 2.68]}, "guest_Voronoi_volume_A3": 12.1, "largest_move_of_the_host_A": 0.1, "guest_Bader_charge_e": -0.16, "segregation_energy_eV": 0.1}}, {"form": "in place of Cu, 0.7 Å from the plane, towards the SiO2 (the roomiest site)", "such_places_per_nm2": 4.52, "r²SCAN": {"site_without_the_guest": {"neighbours": "2 O at a mean 1.81 Å and 4 Cu at a mean 2.66 Å", "Voronoi_volume_A3": 13.3}, "guest_to_neighbours_A": {"O": [2.06, 2.07], "Cu": [2.55, 2.58, 2.92, 2.94], "Si": [2.83, 2.85]}, "guest_Voronoi_volume_A3": 15.4, "largest_move_of_the_host_A": 0.26, "guest_Bader_charge_e": 0.6, "segregation_energy_eV": 0.41}}], "lowest_form": {"segregation_energy_eV": {"r²SCAN": -0.31, "PBEsol": -0.25, "RPBE": -0.23}, "agreement": "The methods agree on the sign. In r²SCAN, PBEsol and RPBE the interface binds the guest. They span 0.08 eV, or 26% of the largest."}, "cohesion": {"method": "The cell is parted between its two materials by 13 Å of vacuum, with a dipole correction, and relaxed. The change in the work of separation is the guest's energy on the faces less that in its lowest form at the interface (Rice and Wang's measure), so a positive one strengthens it and a negative one embrittles it. This is ideal brittle parting, with no plasticity, and it matters only as far as the guest gathers there. r²SCAN relaxed 4 of the potential's forms on the faces. The two materials stay joined at the cell's second interface.", "lab_check": "This sort missed its lab check, of the sign of a guest's effect on adhesion. With the guest in the lowest form that counted on either face, r²SCAN (in some cases r²SCAN+rVV10) had the right sign in 12 of 13 cases where it lowers a measured adhesion, and in 6 of 11 where it raises one (3 of 11 before we found values on oxides' faces unsound, and stopped counting them). With the guest kept on the wire's face those were 9 of 13 and 9 of 11. Most of the measurements are loose, and a bare face can be far more reactive than a real one.", "doubts": ["The bare oxygen-rich face is far more reactive than a real one, and the lowest way of pairing its oxygens wasn't searched for.", "Some of these results are doubtful; see the notes after them."], "with_the_guest_on_the_face_of_the_wire": {"form": "in place of Cu, 0.3 Å beyond the outermost plane of the face of Cu, which is only of adatoms", "r²SCAN": {"site_without_the_guest": {"neighbours": "5 Cu at a mean 2.42 Å"}, "guest_off_that_site_A": 0.31, "guest_to_neighbours_A": {"Cu": [2.58, 2.59, 2.64, 2.64, 2.66]}, "largest_move_of_the_host_A": 0.05, "guest_Bader_charge_e": -0.02, "change_in_work_function_eV": -0.14, "segregation_energy_eV": -0.92}, "change_in_work_of_separation_eV_per_guest": {"r²SCAN": -0.61, "PBEsol": -0.57, "RPBE": -0.6}, "at_this_coverage": {"r²SCAN": {"J_m2": -0.15, "percent_of_the_clean_work": -3.5}}, "agreement": "The methods agree on the sign. In r²SCAN, PBEsol and RPBE it lowers the work of this parting, which may not be the easiest. They span 0.04 eV, or 7% of the largest."}, "with_the_guest_on_the_face_of_the_other_material": "No value is given. That parting may be the easier one.", "notes_on_the_results": {"doubts": ["The clean Cu parts more easily within itself, so this isn't where the joint would break, and its own atoms may also gain by staying on the other face."]}}, "structure": {"about": "The lowest form at the interface, relaxed in r²SCAN, in Å, from the guest outwards. The interface is normal to z.", "cell": [[7.585, 4.379, 0.0], [-7.585, 4.379, 0.0], [0.928, 1.624, 25.148]], "atoms": "Ag 0.00 0.00 0.00; O 0.42 0.27 2.28; Cu -1.27 2.23 -0.18; Cu -2.57 -0.04 -0.38; Cu 1.31 -2.24 -0.16; Cu 1.30 2.23 -0.33; Cu -1.29 -2.24 -0.38; Cu 2.60 -0.03 -0.33; Cu -1.21 0.73 -2.29; Cu 0.07 -1.47 -2.28; Cu 1.32 0.72 -2.32; Cu 1.95 1.12 1.81; O 0.94 -2.28 1.81; O -1.57 2.00 1.79; Si 0.84 -1.13 2.95; Cu 0.04 2.89 -2.31; Cu -2.49 -1.48 -2.33; Cu -0.60 -3.24 1.75; Cu 2.55 -1.47 -2.31; Cu -3.15 1.11 1.74; O -0.28 -1.60 4.03; Cu -3.77 -2.21 -0.15; Cu 3.80 -2.19 -0.36; O 2.29 -0.94 3.64; O 3.54 2.01 1.83; Cu -3.76 0.72 -2.35; Cu 1.35 -3.66 -2.25; Cu -1.21 -3.68 -2.34; Cu 3.88 0.73 -2.24; Cu -1.19 -0.75 -4.35; Cu 0.07 1.44 -4.37; O -2.78 -0.83 3.57; Si -1.68 3.22 2.85; Cu 1.33 -0.75 -4.37; O -0.24 3.52 3.55; Cu -5.02 0.00 -0.06; O -4.68 0.16 2.00; Cu 5.09 0.00 -0.07; Si -1.71 -1.26 4.71; Cu -2.45 1.44 -4.36; Si -4.21 -1.14 2.86; Cu 0.08 -2.94 -4.35; Cu 2.61 1.44 -4.34; O 2.27 2.84 3.99; O -2.76 2.83 4.00; Cu -4.97 -1.45 -2.25; Si 0.84 3.12 4.68; O 0.36 1.77 5.43; Cu 5.13 -1.45 -2.27; Cu -3.72 -0.75 -4.38; Cu -2.46 -2.95 -4.37; O 5.47 0.15 1.99; Cu 3.87 -0.75 -4.34; Cu 2.59 -2.94 -4.37; O -1.55 -0.04 5.74; Si 3.41 -1.31 4.74; O -2.21 -2.61 5.43; Cu 0.09 -0.04 -6.43; Si -0.62 1.05 6.49; O 3.52 -0.09 5.78; Cu -2.43 -0.04 -6.42; Cu -1.17 2.15 -6.43; Cu -1.17 -2.22 -6.42; Cu 1.36 2.16 -6.41; Cu 2.62 -0.04 -6.41; Cu 1.35 -2.22 -6.43; O -4.62 1.71 5.48; O 0.95 -2.22 7.14; Cu -7.55 -0.03 -0.34; O 0.29 0.31 7.59; Cu -6.24 -0.75 -4.33; O -1.59 2.16 7.16; Cu -3.70 -2.23 -6.43; Cu 0.10 -4.42 -6.41; Cu 6.40 -0.76 -4.37; Cu 3.88 -2.22 -6.42; Si 4.42 1.03 6.51; Cu -4.97 -0.04 -6.43; Cu 5.14 -0.04 -6.43; O 3.45 2.13 7.18; Si 0.77 -1.07 8.28; Cu -1.17 0.68 -8.49; Cu 1.38 0.68 -8.46; Cu 0.10 -1.51 -8.50; Si -5.67 1.03 6.50; O -6.61 -0.03 5.72; Cu -2.42 -1.51 -8.49; Cu 0.11 2.87 -8.48; Cu 2.64 -1.50 -8.48; O -4.81 0.28 7.63; Si -1.75 3.31 8.28; Cu -3.68 0.68 -8.47; O 2.20 -0.82 8.98; Cu -1.15 -3.70 -8.47; O 5.37 0.32 7.61; Cu 1.36 -3.70 -8.48; Cu 3.89 0.68 -8.48; Si -4.29 -1.10 8.30; O -2.86 -0.83 8.98; O -0.34 -1.56 9.34; O -0.32 3.55 8.97; Cu -4.95 -1.51 -8.50; O 2.20 2.79 9.38; Cu 5.16 -1.51 -8.50; O -2.86 2.83 9.35; Si -1.77 -1.31 10.08; Si 0.76 3.07 10.08; Cu 0.13 1.38 -10.50; Cu -1.15 -0.79 -10.57; Cu 1.41 -0.77 -10.55; Si 3.29 -1.31 10.08; Cu -2.42 1.37 -10.58; Cu 2.63 1.37 -10.58; Cu 0.11 -3.01 -10.58; O 0.28 1.75 10.87; Cu -2.40 -3.00 -10.50; Cu -3.65 -0.77 -10.55; Cu 2.65 -3.00 -10.50; Cu 3.90 -0.79 -10.57; O -1.58 -0.14 11.21; O 3.48 -0.14 11.21; O -4.77 1.75 10.87; O 0.95 4.24 11.21; O 5.34 1.75 10.87; Cu -6.21 -0.79 -10.57; Cu 6.46 -0.77 -10.55; Cu -1.40 1.60 12.24; Cu 0.20 -0.11 -12.54; Cu 1.13 -2.78 12.24; Cu -1.19 2.11 -12.47; Cu 1.34 -2.27 -12.47; Cu 1.41 2.07 -12.56; Cu -1.12 -2.31 -12.56; Cu 3.66 1.60 12.24; Cu -3.72 -2.27 -12.47; Cu 3.94 -2.31 -12.56; Cu -4.86 -0.11 -12.54; Cu 5.26 -0.11 -12.54"}, "run_times": ["relaxations with the learned potential PET-MAD, which propose the guest's sites, 3 runs (108 to 138 atoms): 132 to 454 s each on 16 vCPUs (AMD EPYC).", "r²SCAN relaxation, 15 runs (108 to 138 atoms): 102 to 1,514 s each on 8 vCPUs (AMD EPYC, Intel Xeon).", "r²SCAN single point, with a search for lower electronic states, in the DFT code, 2 runs (108 to 138 atoms): 44 s each on one H200.", "r²SCAN single point, with a search for lower electronic states, in the DFT code, 10 runs (108 to 138 atoms): 778 to 1,985 s each on 16 vCPUs (AMD EPYC, AMD EPYC 9755, Intel Xeon, Intel Xeon Platinum 8488C).", "PBEsol stresses of the perfect crystal, for its lattice, in the DFT code (1 atoms): 4 s on 16 vCPUs (AMD EPYC).", "PBEsol single point, with a search for lower electronic states, in the DFT code, 2 runs (108 to 138 atoms): 233 to 536 s each on 16 vCPUs (AMD EPYC, Intel Xeon).", "PBEsol single point, with a search for lower electronic states, in the DFT code (108 atoms): 24 s on one H200.", "RPBE stresses of the perfect crystal, for its lattice, in the DFT code (1 atoms): 5 s on 16 vCPUs (AMD EPYC).", "RPBE single point, with a search for lower electronic states, in the DFT code, 2 runs (108 to 138 atoms): 545 to 1,087 s each on 16 vCPUs (Intel Xeon).", "RPBE single point, with a search for lower electronic states, in the DFT code, 3 runs (108 to 138 atoms): 30 to 48 s each on one H200.", "PBEsol single point, with a search for lower electronic states, in the DFT code, 4 runs (138 atoms): 28 to 45 s each on one H100.", "r²SCAN relaxation, 5 runs (138 atoms): 161 to 1,164 s each on 16 vCPUs (AMD EPYC, Intel Xeon).", "r²SCAN relaxation, 2 runs (138 atoms): 15 to 17 s each on one H100.", "r²SCAN single point, with a search for lower electronic states, in the DFT code, 2 runs (138 atoms): 71 to 89 s each on one H100.", "RPBE single point, with a search for lower electronic states, in the DFT code, 2 runs (138 atoms): 47 to 48 s each on one H100."]}